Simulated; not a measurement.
{"formula": "LaMg3Bi3", "space_group": "R-3", "property": "point defect", "of": {"defect": "Mg vacancy"}, "method": {"name": "r²SCAN+rVV10 supercell at one k-point, searched from several starting structures in PBEsol, corrected for its size, and set against HSE06's band edges", "program": "VASP 6.6.1, with our DFT code for the band edges and the permittivity, and pydefect 0.10.1 for the correction"}, "notes": ["Charges from +2 to −2 were calculated, in a supercell of 56 atoms whose images lie 12.2 Å apart. There, at one mean-value k-point, away from Γ, VASP relaxed 30 defect structures with PBEsol, and then, with r²SCAN+rVV10, the best at each charge that the defect held. A relaxation stops, often at its first step in the second functional, once it is predicted to gain under 4 meV more in the first or 8 meV in the second, and that gain is counted. One that runs out of steps may have up to 50 meV left. The size correction (after Kumagai and Oba) uses a static permittivity of 18 to 24 by axis.", "Only the nearest neighbours are listed, so longer bonds may be left out.", "The remaining notes are on the crystal's structure and ground state.", "Without spin–orbit coupling, the gap in r²SCAN+rVV10 of a compound of Pb, Bi or Po can be far wider than the real one, as it is in PbTe and Bi₂Te₃.", "With spin–orbit coupling a gap in r²SCAN+rVV10 is usually too narrow, so it needn't be nearer the real one than the gap without."], "caution": "Some of these results are doubtful; see the notes after them.", "structure": {"cell": {"a": 8.25, "c": 22.95}, "sites": [["La", "6c", 0, 0, 0.1663], ["Mg", "18f", 0.0022, 0.3343, 0.6235], ["Bi", "18f", 0.0014, 0.3319, 0.42]], "relaxed_in": "r²SCAN+rVV10", "starting_structure": "a guess, made by putting other elements into another crystal's structure, and relaxing or resizing it with learned potentials"}, "values": {"host_band_gap_eV": 1.04, "stable_charges": [0, -1, -2], "transition_levels": [{"charges": "0/-1", "above_valence_band_eV": 0.01, "below_conduction_band_eV": 1.03, "kind": "shallow acceptor"}, {"charges": "-1/-2", "above_valence_band_eV": 0.05, "below_conduction_band_eV": 1.0, "kind": "shallow acceptor"}], "formation_energy_with_fermi_level_at_valence_band_top_eV": {"0": 1.91, "-1": 1.93, "-2": 1.97}, "formation_energy_with_fermi_level_in_mid_gap_eV": 0.93, "growth_for_these_energies": {"favours_the_defect": "most", "chemical_potentials_from_elements_at_0_K_eV": {"Mg": -0.51}, "in_equilibrium_with": ["solid Mg₃Bi₂ from the Materials Project", "solid La₃Mg₂Bi₆ (structure by analogy)"]}, "opposite_growth": {"chemical_potentials_from_elements_at_0_K_eV": {"Mg": 0.0}, "in_equilibrium_with": ["elemental Mg"], "adds_to_formation_energy_eV": 0.51}}, "ground_state": {"method": "r²SCAN+rVV10", "program": "our DFT code", "energy_above_hull_meV_per_atom": 0, "magnetic_order": "none"}, "notes_on_the_results": {"notes": ["Aligned by the mean electrostatic potential, HSE06's valence-band top lies 0.05 eV below r²SCAN+rVV10's, and its conduction-band bottom 0.05 eV above r²SCAN+rVV10's, whose gap is 0.95 eV with the supercell's settings. These values leave out spin–orbit coupling, which narrows the ground state's gap by 0.48 eV. Unless it is said below, a deep level stays put while those edges move, so its depth changes by that edge's shift.", "The level (0/−1) is shallow: no deeper state of its hole was found by a search that began in PBEsol, and a hydrogen-like model with a calculated band mass of 0.35 free-electron masses binds it by roughly 0.012 eV. The level (−1/−2) is shallow: no deeper state of its hole was found by a search that began in PBEsol, and a hydrogen-like model with a calculated band mass of 0.35 free-electron masses binds it by roughly 0.047 eV.", "At a charge of −2, its 4 nearest Bi (at first 2.91 to 2.98 Å away) move by up to 0.2 Å outwards and 0.1 Å inwards, and its 3 nearest Mg (at first 3.38 to 3.41 Å away) move about 0.2 Å inwards.", "At a charge of 0 it or the atoms near it can rearrange, but the best such structure that was found misses being stable by 0.11 eV where it comes nearest: one Bi atom nearby moves 1.0 Å towards the site, and then has 3 Mg at 2.93 to 3.09 Å, 1 Bi at 3.43 Å and 2 La at 3.44 to 3.48 Å.", "At a charge of 0 or above, the vacancy's holes can bond the anions around it in many ways. So further starting structures brought those anions together, or moved one towards the empty site. The most promising new structures, if any, were also relaxed in r²SCAN+rVV10, and count where it finds them clearly lower. A still lower one isn't ruled out. Much of the conduction-band bottom lies on La, whose 4f levels r²SCAN+rVV10 misplaces, so the defect's levels are less sure than usual.", "With the Fermi level at the valence-band top, the formation energy is 2.39 eV at a charge of +2 and 2.12 eV at +1. By these runs those charges are never stable, and in a larger cell the defect may not keep them.", "With the Fermi level less than 0.06 eV below the conduction-band bottom its energy is below zero, so it would form until it had pushed the Fermi level back."], "on_the_method": {"known_error": "This sort of defect wasn't checked systematically, but donors' levels deeper than 0.1 eV were 0.4 eV from measured ones on average, and anion vacancies' 0.6 eV; formation energies were 0.5 eV off for Schottky and Frenkel pairs, nearly all in halides, and a like calculation of neutral oxygen vacancies was 0.8 eV off."}}, "run_times": {"this_property": ["Our DFT code, r²SCAN single point, 2 runs (14 atoms): 7 s (25 k-points) and 18 s (98 k-points) on 4 vCPUs (AMD EPYC).", "Our DFT code, r²SCAN single point with band energies, 2 runs (14 atoms, 25 k-points): 8 s (bands at 32 k-points) and 15 s (bands at 44 k-points) on 16 vCPUs (AMD EPYC).", "Our DFT code, r²SCAN single point with band energies (14 atoms, 25 k-points, bands at 15 k-points): 11 s on 4 vCPUs (AMD EPYC).", "Our DFT code, HSE06 single point with band energies (14 atoms, 50 k-points, bands at 1 k-point): 2.5 min on 16 vCPUs (AMD EPYC).", "Our DFT code, r²SCAN single point with band energies (14 atoms, 50 k-points, bands at 4 k-points): 26 s on 4 vCPUs (Intel Xeon).", "Our DFT code, r²SCAN DFPT Γ-point phonons, permittivity and Born charges with their ground state (14 atoms, 4×4×4 k-mesh, 6×6×6 k-mesh for the density and further k-points of its own for the field's response): 3.4 min on 16 vCPUs (AMD EPYC).", "pydefect, finite-size charge corrections, 21 runs: 2 to 3 s each on 4 vCPUs (Intel Xeon), summing to 47 s.", "Its runs, timed or not, include those on the perfect crystal, and any on an element, but not those behind its hull of competing phases."]}}